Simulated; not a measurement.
{"formula": "TiFeIrAl", "space_group": "F-43m", "property": "spin–orbit splittings at the band edges", "method": {"name": "r²SCAN with spin–orbit coupling", "program": "dft", "known_error": "In our tests on 11 semiconductors with no atom heavier than tellurium, r²SCAN's split-off energies were typically 5% under the measured ones (in Carrier and Wei, arXiv:cond-mat/0403409), while its gaps are usually too narrow, and its spin splittings have had only one test against measurement (Sakano et al., arXiv:1205.3005)."}, "notes": ["The bands, and so the gap, were made self-consistent with spin–orbit coupling, with no atom moved.", "Coordinates of k are in the reciprocal axes of the conventional cell.", "The remaining notes are on the crystal's structure and ground state.", "In an intermetallic compound, boride, carbide or silicide of a transition metal, the gap in r²SCAN can be too wide as well as too narrow."], "caution": "Some of these results are doubtful; see the notes after them.", "values": {"r²SCAN_gap_without_the_coupling_eV": 0.6, "r²SCAN_gap_with_the_coupling_eV": 0.57, "valence_top_at": "near k = (0.01, 0.01, 0.01)", "conduction_bottom_at": "X", "valence_split_off_energy_eV": 0.14, "valence_spin_splitting_meV": 14, "conduction_spin_splitting_meV": 0, "conduction_spin_splitting_coefficient_α_eV_Å": 0.11}, "structure": {"cell": {"a": 5.946}, "sites": [["Ti", "4a", 0, 0, 0], ["Fe", "4c", 0.25, 0.25, 0.25], ["Ir", "4d", 0.75, 0.75, 0.75], ["Al", "4b", 0.5, 0.5, 0.5]], "relaxed_in": "r²SCAN", "starting_structure": "a calculated one from the Open Quantum Materials Database"}, "ground_state": {"method": "r²SCAN", "program": "dft", "energy_above_hull_meV_per_atom": 0, "magnetic_order": "none"}, "notes_on_the_results": {"notes": ["r²SCAN's gap with the coupling, 0.57 eV, is well under HSE06's with spin–orbit coupling, 1.55, which can make the spin splittings many times too large.", "Without the coupling, the valence edge at Γ is a threefold level. With it, the edge there is fourfold, counting spins, and a twofold level lies 136 meV lower, which is the split-off energy.", "Without the coupling, the conduction edge isn't a threefold level that lies clear of the other bands, so it gets no split-off energy.", "Spins at the valence edge: the band's two branches lie 14 meV apart. The edge lies 0.025 Å⁻¹ from Γ, where time reversal makes them meet, and 7.4 meV higher than the band there. At Γ the level is fourfold, or nearly, so no one linear coefficient describes it. In the directions that were tried, a step of 0.004 Å⁻¹ parts the two levels nearest the gap as an α of up to 0.19 eV Å would, which doesn't count.", "Spins at the conduction edge: the band's two branches lie within 1 meV of each other. Near X they part by 2αk, with a linear coefficient α of 0.11 eV Å across [1 0 0] and next to nothing along it. The spins turn the opposite way to k as k goes round the point, in Dresselhaus's pattern. Their component along any one axis makes up at most 50% of their squared length, with each direction of k weighted by its splitting squared. By the same measure, Rashba's pattern makes up 0%. The points that are equivalent to it, or nearly, have other axes, and over them all the share is 33%."]}, "run_times": {"this_property": ["r²SCAN+SOC single point with band energies (4 atoms, 7×7×7 k-mesh, with a search for the band edges over many further k-points): 12 s on 4 vCPUs (AMD EPYC)."]}}